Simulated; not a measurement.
{"film": "amorphous In–Ga–Zn oxide (In:Ga:Zn = 5:1:3)", "defect": "one added H", "method": "Plane-wave PAW DFT in VASP 6.6.1, with the potentials In_d, Ga_d_GW, Zn, O and H, at 450 eV, in a periodic amorphous cell of about 72 metal atoms, made self-consistent at the one k-point (¼, ¼, ¼). Each run begins with a rough one in PBEsol, which in a charged cell gives a BRMIX warning, as it starts from neutral atoms. Every run is a single point at a structure that r²SCAN relaxed in our DFT code, in a cell that a learned potential had quenched. A defect's structure is a minimum from a search about one site. It needn't be the lowest there, nor its charge the stable one. The cell has one defect for about 100 O, and a uniform background cancels any charge. Its O are matched to the perfect film's by the least movement, which also names any vacant site, and a distance from the defect is from the nearest of that site and its H. r²SCAN and LAK are meta-GGAs, and HSE06 is a screened hybrid. A shift is a core electron's binding energy, as XPS sees it, less its element's mean in the perfect cell. An initial-state shift has no hole, and is that of the depth of r²SCAN's 1s level, for the metals too. A shift with the hole comes from the cost in total energy of taking an electron from one atom's O 1s, In 3d, Ga 2p or Zn 2p shell and out of the cell, while the valence electrons relax, without spin, and the atoms and the other core electrons are held. That cost less the 1s level's depth is set against its mean over eight O, or two atoms of that metal, drawn at random from the perfect cell, and the difference is added to the initial-state shift. A defect's cell is aligned with the perfect one on the levels of the half of the atoms that lie furthest from the defect. The atoms described are any hydroxyl's O, the nearest metal to any H on metal and, where electrons are trapped, the nearby metal or pair of metals whose spheres gain most s electrons in r²SCAN. Beside an H, those must also match the metals that hold the electrons in our DFT code. If that leaves no O or no metal, the most changed one is added, which is that within 4 Å whose 1s level the defect moves most, up or down. In, Ga and Zn count as bonded to O within 2.65, 2.35 and 2.5 Å, and to H within 2.45, 2.2 and 2.25, and H to O within 1.3.", "film's_making": "The film is modelled by 6 cubic, periodic and stoichiometric cells of 168 atoms, with no surface and no hydrogen of their own. A learned potential cooled each from a melt, at 10 K/ps from 1,900 to 700 K, at no pressure. 2 more of this film's cells were dropped for beginning to crystallise. r²SCAN relaxed the cells to zero pressure, though a cube keeps a shear stress of about 1 GPa, and aged them: it put a vacancy (neutral, and +2) or a proton at each O, or a hydride beside each metal atom, relaxed, undid that and relaxed again, and kept any form that was over 0.04 eV lower with no O–O or metal–metal bond. A wider search can still find lower ones. A sputtered or ALD film isn't made so, and its structure may differ.", "known_errors": "An initial-state shift can have the wrong sign beside a defect: in our first 450 or so defects, r²SCAN's hole added 0.4 to 1.0 eV at a hydroxyl, and took 0.3 to 1.0 eV from a metal with trapped electrons, 0.2 ± 0.1 from a hydride's metal and 0.1 ± 0.2 from an O beside a vacancy. Beside a charged defect that was alone, with no free carriers, the shifts would be roughly 0.2 eV higher for each positive charge and lower for each negative one, which can be 100% of them, and that isn't added. The few drawn atoms leave the zero of the shifts with a hole unsure by about 0.04 eV, or 8% of a shift of 0.5 eV. In five defects' cells, a cutoff of 600 eV or four k-points moved r²SCAN's shifts by at most 0.01 eV, or 2% of their mean size. Between gases, such shifts were within about 5% of those of PySCF with all electrons, though each metal had only two or three gases. No larger cell was tried, and no second code has repeated a film.", "lab_check": "Against hydroxyls' measured O 1s shifts in eight crystalline hydroxides and oxyhydroxides, r²SCAN's were 14% (0.16 eV) off on average, mostly too small, which passes our bar of 25%. LAK's and HSE06's were 12% off. In amorphous InGaZnO₄, ZnGa₂O₄ and ZnAl₂O₄, seven separations of O 1s from a metal's line, less the same in that metal's own oxide, were 92% (0.23 eV) off in r²SCAN, which misses that bar, though the sources themselves scatter by 0.1 to 0.3 eV. The shifts of metal–metal bonds in GaSe and InSe had the right sign and were 33% too small, but are too few for a test. No shift at a vacancy or a hydride was checked.", "series": "XPS shifts: added H atoms in amorphous In–Ga–Zn oxide (In:Ga:Zn = 5:1:3)", "cell": {"name": "cell 1, site 163", "atoms_with_no_defect": "In40 Ga8 Zn24 O96", "side_Å": 12.89, "film's_density_g/cm³": 6.31}, "charge": "−1", "hydrogen_is": "a hydroxyl", "atoms_within_4_Å_of_the_defect_or_described_below,_by_their_numbers_in_this_cell,_xyz_in_Å": "H 168: 0.00 0.00 0.00; O 163: 0.63 -0.12 -0.75; O 127: -0.43 0.66 1.53; Zn 57: 1.78 1.51 -0.29; In 3: -0.46 0.76 -2.36; In 18: 1.26 -0.55 2.23; O 119: -0.28 -2.03 2.10; In 19: -2.03 -0.72 2.00; O 99: -2.34 -1.81 0.15; O 136: 0.50 2.57 -1.51; O 152: -2.23 1.54 -1.37; In 20: 2.12 -2.10 -0.77; Zn 66: -0.71 -2.99 0.40; O 100: 2.76 0.88 1.51; Ga 44: -0.60 2.29 2.30; O 128: -1.30 -1.24 -2.80; Zn 69: -1.24 3.13 -0.80; O 124: 0.27 -3.43 -1.18; O 121: 3.52 0.95 -1.10; O 126: -0.94 3.60 1.00; In 36: -3.14 -1.50 -1.79; Zn 71: -3.73 1.19 -0.19", "about_this_form": ["In r²SCAN this form's highest filled level lies over the conduction edge or within 0.3 eV of it, so in a larger cell the band may take its electrons.", "Its H is bonded as at charge +1, and metals nearby trap the two further electrons. Except in Ga-rich films with no In, such forms nearly always lie over their site's form at +1 in HSE06, even with the Fermi level at the conduction edge.", "The film doesn't go back once this defect is undone, so its changes include a lasting rearrangement."], "atoms": [{"line": "O 1s of atom 163", "is": "a hydroxyl's O", "neighbours_(and_how_many_O_each_metal_has)": "Zn at 2.04 Å (5 O), In at 2.13 Å (6 O), In at 2.47 Å (4 O); H at 0.985 Å", "from_the_defect_Å": 0.98, "in_the_perfect_film": "Zn at 1.99 Å (5 O), In at 2.05 Å (5 O), In at 2.09 Å (6 O)", "moved_from_there_Å": 0.33, "initial-state_shift_in_r²SCAN_eV": 0.66, "of_which_the_change_from_the_perfect_film_eV": 1.27, "shift_with_the_hole_eV": {"r²SCAN": 1.18, "LAK": 1.28, "HSE06": 1.14}}, {"line": "In 3d of atom 20", "is": "a metal with a share of the trapped electrons", "neighbours": "O at 2.26, 2.32, 2.47 and 2.51 Å; nearest metal Ga at 3.12 Å", "from_the_defect_Å": 3.08, "in_the_perfect_film": "O at 2.05, 2.06, 2.14, 2.28 and 2.32 Å; nearest metal Ga at 2.95 Å", "moved_from_there_Å": 0.24, "s_electrons_gained_in_r²SCAN": 0.26, "initial-state_shift_in_r²SCAN_eV": 0.49, "of_which_the_change_from_the_perfect_film_eV": -0.01, "shift_with_the_hole_eV": {"r²SCAN": -0.45, "LAK": -0.41, "HSE06": -0.57}}], "other_atoms_within_4_Å": {"columns": "the atom (and its neighbours), its distance from the defect in Å, its initial-state shift in r²SCAN, and the change in that from the perfect film, in eV", "rows": ["O 127 (In2Ga) 1.72 0.31 0.47", "Zn 57 (5 O) 2.35 0.06 0.25", "In 3 (6 O) 2.52 -0.16 0.09", "In 18 (5 O, was 6 O) 2.62 -0.09 -0.01", "O 119 (In3Zn) 2.93 -0.03 0.03", "In 19 (6 O) 2.93 -0.27 -0.10", "O 99 (In3Zn) 2.96 0.11 0.01", "O 136 (In2Zn2) 3.02 -0.23 -0.06", "O 152 (InZn3, was In2Zn2) 3.04 -0.34 0.06", "Zn 66 (4 O) 3.10 0.13 -0.06", "O 100 (In2Zn2) 3.26 0.21 0.02", "Ga 44 (4 O) 3.30 -0.16 0.27", "O 128 (In4) 3.32 0.30 -0.22", "Zn 69 (4 O) 3.46 -0.21 0.12", "O 124 (In3Zn) 3.64 0.45 -0.60", "O 121 (In2GaZn) 3.81 0.05 0.03", "O 126 (InGaZn2) 3.85 -0.14 0.17", "In 36 (5 O, was 6 O) 3.92 0.25 -0.07", "Zn 71 (4 O) 3.92 -0.09 -0.12"]}, "initial-state_shifts_in_r²SCAN_of_the_cell's_95_O_other_than_a_hydroxyl's": {"mean_change_from_the_perfect_film_of_the_10_within_4_Å_eV": -0.01, "greatest_eV": {"here": 0.69, "at_the_same_sites_in_the_perfect_film": 1.18}, "number_over_+0.8_eV": {"here": 0, "at_the_same_sites_in_the_perfect_film": 2}}, "rough_addition_to_the_shifts_beside_the_defect_if_it_were_alone,_with_no_background_or_free_carriers,_as_a_point_charge_in_the_film's_calculated_static_permittivity_eV": -0.18, "mean_seconds_for_one_hole_on_16_vCPUs,_with_the_last_two_starting_from_r²SCAN's_orbitals": {"the start in PBEsol": 246, "r²SCAN": 464, "LAK": 624, "HSE06": 2418}, "run_times": ["r²SCAN ground state, with core levels and field gradients, in VASP, 2 runs (168 to 169 atoms): 381 to 720 s each on 16 vCPUs (AMD EPYC, Intel Xeon).", "single points with a core hole in r²SCAN, then LAK, then HSE06, in VASP, 2 runs (169 atoms): 3,096 to 4,416 s each on 16 vCPUs (AMD EPYC).", "LAK ground state, with core levels and field gradients, in VASP (169 atoms): 1,064 s on 16 vCPUs (AMD EPYC).", "HSE06 ground state, with core levels and field gradients, in VASP (169 atoms): 2,221 s on 16 vCPUs (AMD EPYC)."]}